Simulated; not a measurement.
{"formula": "ZrIn3", "space_group": "I4/mmm", "property": "Seebeck coefficient against doping and temperature", "of": {"carriers": "electrons"}, "method": {"name": "Boltzmann equation at a constant relaxation time, on r²SCAN's bands with spin–orbit coupling", "program": "The DFT code and BoltzTraP2 26.3.1", "known_error": "In our tests on six undoped semimetals at 300 K, it had the wrong sign in four, and missed the measured coefficients by 9 to 177 μV/K. In later tests with the DFT code on ScAs and WSi₂, whose bands overlap by over 1 eV, it had the right signs, and missed their small coefficients by up to 7 μV/K. Our only test on a doped crystal whose bands overlap by over 0.1 eV in r²SCAN was Cu₃SbSe₄, which is really a semiconductor, and there it missed measured coefficients by up to 340 μV/K."}, "notes": ["Each mass is that of one parabolic band with as many electrons and the same conductivity or Seebeck coefficient. Those are of the electrons alone, and count the undoped crystal's own among them. The Seebeck mass is null where no such band was found.", "The values without an axis are for grains of all orientations side by side.", "While one sign of carrier conducts, the coefficient depends on how the relaxation time changes with energy, and not on its length. The second set of values has scattering in proportion to the density of states, which in doped crystals missed measurements by more, nearly always falling short, and sometimes had the wrong sign. Among undoped semimetals it had the measured sign in CoSi, NbP, NbAs, TaAs and ScAs, but on r²SCAN's bands not in Fe₂VAl.", "Doping only moves the Fermi level in the static crystal's bands, which is crude at 10²¹ per cm³. Phonon drag and polarons are left out, and whether the crystal can be so doped or so heated isn't calculated."], "caution": "Some of these results are doubtful; see the notes after them.", "values": {"seebeck_coefficient_microvolt_per_K": null}, "structure": {"cell": {"a": 4.321, "c": 19.09}, "sites": [["Zr", "4e", 0, 0, 0.1191], ["In", "4c", 0, 0.5, 0], ["In", "4d", 0, 0.5, 0.25], ["In", "4e", 0, 0, 0.3764]], "relaxed_in": "r²SCAN", "starting_structure": "a calculated one from the Materials Project"}, "ground_state": {"method": "r²SCAN", "program": "dft", "energy_above_hull_meV_per_atom": 0, "magnetic_order": "none"}, "notes_on_the_results": {"notes": ["The interpolation misses further points by about 17 meV, which is more than our check allows. So the figures are only a guide, and aren't counted as this crystal's values.", "The undoped crystal's own electrons and holes change the coefficient by 10 μV/K or more up to 10²¹ per cm³ at 300 K, up to 10²¹ at 600 K and up to 10²¹ at 900 K, and the second set's often at heavier doping and lower temperature too. Those values, of which some even have their sign reversed, hang on the overlap, and on giving electrons and holes the same relaxation time.", "The bands have an overlap of 2.13 eV, against an overlap of 2.14 eV without spin–orbit coupling. A narrow gap or an overlap can change much with the method, and these results with it.", "Within 0.3 eV of their bottom, the conduction bands have minima at the zone-boundary point k = (0.5, 0.5, 0.5) (2 valleys) and at a point near k = (0.35, 0.33, 0.01) (4 valleys). Here k is in the reciprocal axes of the conventional cell. Valleys with a barrier of under 15 meV between them count as one.", "BoltzTraP2 interpolated the bands from 700 k-points that symmetry leaves distinct, and misses further points in and around the overlap by about 17 meV.", "If the real crystal has a gap, even HSE06 may leave it too narrow or closed, since the structure was relaxed without one, which can move the bonds that set it.", "The undoped values hang on the overlap, and the coefficient above all on the assumption that electrons and holes have the same relaxation time.", "No doping that was calculated gives the coefficient the carriers' own sign, so they have no power factor."]}, "run_times": {"this_property": ["r²SCAN+SOC single point with band energies, 4 runs (8 atoms, 400 k-points): from 13 s (bands at 30 k-points) to 34 s (bands at 263 k-points) on 16 vCPUs (AMD EPYC), summing to 1.8 min.", "BoltzTraP2, band interpolation and Boltzmann transport (8 atoms, 16 bands, 700 irreducible k-points): 18 s on 4 vCPUs (AMD EPYC).", "BoltzTraP2, band interpolation and search for valleys (8 atoms, 16 bands, 700 irreducible k-points): 12 s on 4 vCPUs (AMD EPYC).", "Together these used 31 vCPU-minutes."]}}